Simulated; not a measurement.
{"formula": "FePSe", "space_group": "P2_1/c", "property": "Seebeck coefficient against doping and temperature", "of": {"carriers": "electrons"}, "method": {"name": "Boltzmann equation at a constant relaxation time, on r²SCAN's bands with spin–orbit coupling", "program": "The DFT code and BoltzTraP2 26.3.1", "known_error": "In our only tests with gaps over 1 eV in r²SCAN, on three oxides and TiCoSb, whose gaps reach 2.2 eV, it fell short of all 14 measured coefficients, typically by a third."}, "notes": ["BoltzTraP2 interpolated the bands from 368 k-points that symmetry leaves distinct, and misses further points near the edges by about 2 meV.", "Each mass is that of one parabolic band with as many electrons and the same conductivity or Seebeck coefficient. Those are of the electrons alone, and count the undoped crystal's own among them.", "The values without an axis are for grains of all orientations side by side. In so low a symmetry the axes are the conductivity's principal ones, which are found anew at each doping and temperature.", "While one sign of carrier conducts, the coefficient depends on how the relaxation time changes with energy, and not on its length. The second set of values has scattering in proportion to the density of states, which in doped crystals missed measurements by more, nearly always falling short, and sometimes had the wrong sign.", "Doping only moves the Fermi level in the static crystal's bands, which is crude at 10²¹ per cm³. Phonon drag and polarons are left out, and whether the crystal can be so doped or so heated isn't calculated.", "The remaining notes are on the crystal's structure and ground state.", "A crystal with this formula and space group has been made, but this one began from another, predicted structure, and needn't have the same arrangement of atoms.", "The gap in r²SCAN is typically 20 to 30% too narrow, by our tests."], "caution": "Some of these results are doubtful; see the notes after them.", "values": {"net_doping_per_cm3": [1e+18, 1e+19, 1e+20, 1e+21], "seebeck_coefficient_microvolt_per_K": {"300 K": [-767, -569, -372, -188], "600 K": [-841, -643, -445, -248], "900 K": [-434, -648, -474, -276]}, "seebeck_coefficient_with_scattering_by_density_of_states_microvolt_per_K": {"300 K": [-666, -468, -277, -126], "600 K": [-800, -603, -406, -222], "900 K": [-531, -648, -468, -275]}, "seebeck_coefficient_by_axis_microvolt_per_K": {"best conducting": {"300 K": [-784, -586, -389, -201], "600 K": [-851, -653, -455, -257], "900 K": [-577, -666, -481, -282]}, "second": {"300 K": [-753, -555, -358, -172], "600 K": [-832, -634, -436, -241], "900 K": [-231, -623, -467, -269]}, "third": {"300 K": [-755, -557, -363, -185], "600 K": [-832, -634, -436, -239], "900 K": [-447, -639, -466, -268]}}, "conductivity_over_relaxation_time_1e18_per_ohm_m_s": {"300 K": [0.0094, 0.094, 0.94, 9.0], "600 K": [0.008, 0.08, 0.79, 7.7], "900 K": [0.02, 0.073, 0.69, 6.8]}, "conductivity_over_relaxation_time_by_axis_1e18_per_ohm_m_s": {"best conducting": {"300 K": [0.012, 0.12, 1.2, 12], "600 K": [0.011, 0.11, 1.1, 11], "900 K": [0.027, 0.1, 1.0, 10]}, "second": {"300 K": [0.0088, 0.088, 0.88, 8.0], "600 K": [0.0067, 0.067, 0.67, 6.4], "900 K": [0.02, 0.06, 0.57, 5.5]}, "third": {"300 K": [0.0077, 0.077, 0.76, 7.0], "600 K": [0.006, 0.06, 0.6, 5.8], "900 K": [0.015, 0.053, 0.51, 4.9]}}, "undoped_seebeck_coefficient_microvolt_per_K": {"600 K": -301, "900 K": -271}, "undoped_seebeck_coefficient_with_scattering_by_density_of_states_microvolt_per_K": {"600 K": -500, "900 K": -404}, "undoped_seebeck_coefficient_by_axis_microvolt_per_K": {"best conducting": {"600 K": -506, "900 K": -438}, "second": {"600 K": 37, "900 K": -30}, "third": {"600 K": -479, "900 K": -332}}, "undoped_conductivity_over_relaxation_time_1e18_per_ohm_m_s": {"600 K": 0.00025, "900 K": 0.018}, "undoped_conductivity_over_relaxation_time_by_axis_1e18_per_ohm_m_s": {"best conducting": {"600 K": 0.00029, "900 K": 0.022}, "second": {"600 K": 0.00027, "900 K": 0.019}, "third": {"600 K": 0.00018, "900 K": 0.013}}, "undoped_carriers_of_each_sign_per_cm3": {"600 K": 2e+16, "900 K": 1.7e+18}, "fermi_level_above_the_conduction_band_bottom_eV": {"300 K": [-0.15, -0.09, -0.03, 0.04], "600 K": [-0.38, -0.26, -0.14, -0.01], "900 K": [-0.55, -0.44, -0.26, -0.07]}, "conductivity_mass_in_electron_masses": {"300 K": [3.0, 3.0, 3.0, 3.1], "600 K": [3.5, 3.5, 3.5, 3.6], "900 K": [4.0, 4.0, 4.1, 4.2]}, "seebeck_mass_in_electron_masses": {"300 K": [8.3, 8.3, 8.4, 8.7], "600 K": [7.4, 7.4, 7.4, 7.2], "900 K": [6.2, 6.2, 6.2, 6.0]}, "highest_power_factor_over_relaxation_time_1e10_W_per_m_K2_s": {"300 K": 32, "600 K": 48, "900 K": 52}, "doping_at_that_power_factor_per_cm3": {"300 K": 1e+21, "600 K": 1e+21, "900 K": 1e+21}, "seebeck_coefficient_at_that_power_factor_microvolt_per_K": {"300 K": -188, "600 K": -248, "900 K": -276}, "gap_of_these_bands_eV": 1.2}, "structure": {"cell": {"a": 5.763, "b": 5.688, "c": 5.766, "beta": 112.62}, "sites": [["Fe", "4e", 0.2159, 0.0103, 0.2088], ["P", "4e", 0.1481, 0.1393, 0.8312], ["Se", "4e", 0.3437, 0.6224, 0.1395]], "relaxed_in": "r²SCAN", "starting_structure": "a calculated one from the Open Quantum Materials Database"}, "ground_state": {"method": "r²SCAN", "program": "dft", "energy_above_hull_meV_per_atom": 3, "magnetic_order": "none"}, "notes_on_the_results": {"notes": ["The undoped crystal's own electrons and holes change the coefficient by 10 μV/K or more up to 10¹⁹ per cm³ at 900 K, and the second set's often at heavier doping and lower temperature too. Those values hang on the gap, and on giving electrons and holes the same relaxation time. r²SCAN usually makes a gap too narrow.", "The bands have a gap of 1.20 eV, against a gap of 1.20 eV without spin–orbit coupling.", "Within 0.3 eV of their bottom, the conduction bands have minima at Γ (one valley), at a point near k = (0.08, 0.36, −0.37) (4 valleys, 0.03 eV higher), at the zone-boundary point k = (0.5, 0.5, −0.5) (one valley, shared by 2 bands, 0.07 eV higher), at a point near k = (0.14, 0.5, 0.25) (2 valleys, 0.08 eV higher) and further off at other points. Here k is in the reciprocal axes of the conventional cell. Valleys with a barrier of under 15 meV between them count as one.", "The undoped values hang on the gap, and the coefficient above all on the assumption that electrons and holes have the same relaxation time. At 600 K they hold only for a perfect crystal, since a real one's defects can outnumber so few carriers. At 600 K the coefficient can be tens of μV/K off, since the sums count no state over 18 kT from the Fermi level. At 300 K the gap is too wide for the sums to give them.", "The highest power factor is sought among the dopings of 10¹⁷ to 10²¹ per cm³ that give the coefficient the carriers' own sign, and leave the Fermi level within 0.5 eV of the gap. At 300, 600 and 900 K it is still rising at one of those limits."]}, "run_times": {"this_property": ["r²SCAN+SOC single point with band energies, 4 runs (12 atoms, 48 k-points): from 24 s (bands at 32 k-points) to 65 s (bands at 150 k-points) on 16 vCPUs (Intel Xeon), summing to 2.8 min.", "BoltzTraP2, band interpolation and Boltzmann transport (12 atoms, 18 bands, 368 irreducible k-points): 12 s on 4 vCPUs (AMD EPYC).", "BoltzTraP2, band interpolation and search for valleys (12 atoms, 18 bands, 368 irreducible k-points): 7 s on 4 vCPUs (AMD EPYC).", "Together these used 47 vCPU-minutes."]}}